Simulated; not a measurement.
{"formula": "Ba2NiWO6", "space_group": "Fm-3m", "property": "relaxed structure and ground state", "method": {"name": "vdW-DF-cx", "program": "VASP 6.6.1", "in_general": "The crystal is relaxed with density functional theory in VASP, a plane-wave PAW code, using vdW-DF-cx, a nonlocal van der Waals functional, with spin. DFT starts from a learned potential's guess (PET-MAD or PET-OMat) where that lies near the starting structure, and from the starting structure too where the guess goes far. A few collinear magnetic orders are tried wherever a moment survives, and the relaxation keeps the starting symmetry unless such an order lowers it. All this is at 0 K, for perfectly ordered crystals, without zero-point energy, spin–orbit coupling or a Hubbard U. VASP gives the energies, forces and stresses, and our own optimiser moves the atoms and the cell, with the stress corrected for the finite cutoff.", "caveats": ["This functional's exchange is a GGA's, which makes a magnetic insulator's gap far too narrow, or closes it. In our test rev-vdW-DF2 gave NiCl₂ 1.0 eV, where HSE06 gave 4.2."]}, "notes": ["This functional's exchange is a GGA's, which makes a magnetic insulator's gap far too narrow, or closes it. In our test rev-vdW-DF2 gave NiCl₂ 1.0 eV, where HSE06 gave 4.2."], "structure": {"cell": {"a": 8.026}, "sites": [["Ba", "8c", 0.25, 0.25, 0.25], ["Ni", "4a", 0, 0, 0], ["W", "4b", 0.5, 0.5, 0.5], ["O", "24e", 0.2592, 0, 0]], "relaxed_in": "vdW-DF-cx", "starting_structure": "a measured one from the Crystallography Open Database", "before_relaxation": {"space_group": "Fm-3m", "cell": {"a": 8.064}, "sites": [["Ba", "8c", 0.25, 0.25, 0.25], ["Ni", "4a", 0, 0, 0], ["W", "4b", 0.5, 0.5, 0.5], ["O", "24e", 0.253, 0, 0]]}}, "values": {"volume_Å3_per_atom": 12.92, "density_g_per_cm3": 7.88, "formation_energy_eV_per_atom": -2.465, "band_gap_eV": 1.5, "least_direct_gap_eV": 1.52, "magnetic_order": "antiferromagnetic", "net_spin_moment_μB_per_formula_unit": 0.0, "largest_atomic_spin_moment_μB": 1.54}, "measured": ["Measured at an unlisted temperature: a = 8.064 Å (Nomura and Kawakubo, Journal of the Physical Society of Japan 17, 1771, 1962; COD 1541639). The relaxed volume is 1.4% smaller. In the measured cell, the relaxed fractional coordinates put every atom within 0.05 Å of its measured place."], "notes_on_the_results": {"notes": ["Relaxed Ba₂NiWO₆: space group Fm-3m, 10 atoms in the primitive cell, 12.92 Å³ per atom, 7.88 g/cm³", "Neighbours: Ba has 12 O at 2.84 Å [BaO₁₂ cuboctahedron]. Ni has 6 O at 2.08 Å [NiO₆ octahedron]. W has 6 O at 1.93 Å [WO₆ octahedron]. O has 1 W at 1.93 Å, 1 Ni at 2.08 Å (W–O–Ni 180°) and 4 Ba at 2.84 Å. The shortest Ba–Ni distance is 3.48 Å and Ba–W 3.48 Å.", "Formation energy: −2.465 eV per atom, from bcc Ba (space group Im-3m), ferromagnetic fcc Ni (space group Fm-3m), bcc W (space group Im-3m) and O₂ molecules.", "Magnetism: antiferromagnetic, with no net moment. Spins are opposed in half of the Ni–Ni pairs at 5.68 Å and in all at 8.03 Å. The spins form alternating (111) layers, 4.6 Å apart. The moments within atomic spheres, whose radii are about 0.4 of each atom's shortest bond and so grow with it, are Ni ±1.54, O ±0.05 μB.", "This is the lowest state found from four collinear starts. On the structure relaxed from parallel spins, rougher runs with fewer k-points give the states these energies in meV per Ni, by the share of Ni–Ni pairs that are opposed: this order (half at 5.68 Å), −56; 2/3 at 5.68 Å, −2.2; parallel, 0; no moments, +715. With the full k-points, and relaxed only where that promised a gain, this state lies 56 meV per Ni below parallel spins. Relaxing this order promised next to no gain, so its structure is the one to which the parallel start relaxed. In the list, the state at +715 is a metal.", "Band gap (vdW-DF-cx): 1.50 eV, indirect. The least direct gap is 1.52 eV. That is in the zone of the magnetic cell, which is twice as large as the crystal's primitive cell and folds its bands."]}, "run_times": {"this_calculation": ["VASP, vdW-DF-cx single point, 5 runs (10 atoms): from 41 s (4×4×4 k-mesh, light settings) to 2.5 min (6×6×6 k-mesh, spin-polarised) on 16 vCPUs, summing to 7.2 min.", "VASP, vdW-DF-cx single point, 3 runs (20 atoms, spin-polarised): from 3.9 min (32 k-points, light settings) to 7.8 min (108 k-points) on 32 vCPUs, summing to 16 min.", "The learned potential PET-OMat, finite-difference Hessian to precondition DFT's relaxation (10 atoms): 10 s on 4 vCPUs (Intel Xeon).", "VASP, vdW-DF-cx relaxation (10 atoms, 4×4×4 k-mesh, spin-polarised, 4 steps): 3.8 min on 16 vCPUs (AMD EPYC).", "VASP, vdW-DF-cx single point with band energies (20 atoms, 108 k-points, bands at 108 k-points, spin-polarised): 13 min on 32 vCPUs (Intel Xeon).", "Together these used 19 vCPU-hours."]}}